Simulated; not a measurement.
{"formula": "BaZn2As2", "space_group": "Pnma", "property": "spin–orbit splittings at the band edges", "method": {"name": "r²SCAN with spin–orbit coupling", "program": "dft", "known_error": "In our tests on 11 semiconductors with no atom heavier than tellurium, r²SCAN's split-off energies were typically 5% under the measured ones (in Carrier and Wei, arXiv:cond-mat/0403409), while its gaps are usually too narrow, and its spin splittings have had only one test against measurement (Sakano et al., arXiv:1205.3005)."}, "notes": ["The bands, and so the gap, were made self-consistent with spin–orbit coupling, with no atom moved.", "The crystal has an inversion, which with time reversal keeps every level twofold, so no band's spins are split."], "caution": "Some of these results are doubtful; see the notes after them.", "values": {"r²SCAN_gap_without_the_coupling_eV": 0.54, "r²SCAN_gap_with_the_coupling_eV": 0.48, "valence_top_at": "Γ", "conduction_bottom_at": "Γ", "valence_spin_splitting_meV": 0, "valence_spin_splitting_coefficient_α_eV_Å": 0, "conduction_spin_splitting_meV": 0, "conduction_spin_splitting_coefficient_α_eV_Å": 0}, "measured": ["Measured on BaZn2As2 (tetragonal ThCr2Si2-type (beta), I4/mmm): band gap 0.23 eV (ceramic, four-probe dc conductivity)."], "structure": {"cell": {"a": 10.032, "b": 4.246, "c": 10.874}, "sites": [["Ba", "4c", 0.247, 0.25, 0.3262], ["Zn", "4c", 0.048, 0.25, 0.6172], ["Zn", "4c", 0.099, 0.25, 0.0505], ["As", "4c", 0.3504, 0.25, 0.0399], ["As", "4c", 0.4788, 0.25, 0.6595]], "relaxed_in": "r²SCAN", "starting_structure": "a measured one from the Crystallography Open Database"}, "ground_state": {"method": "r²SCAN", "program": "dft", "energy_above_hull_meV_per_atom": 0, "magnetic_order": "none"}, "notes_on_the_results": {"notes": ["Without the coupling, the valence edge at Γ has three levels within 392 meV. With it, the second pair of levels there lies 160 meV lower than the first, and the third 519 meV lower. The closest fit to one threefold level has a split-off energy of 290 meV. That doesn't count as a value, since levels so far apart may be unrelated, and fit by chance.", "Without the coupling, the conduction edge isn't a threefold level that lies clear of the other bands, so it gets no split-off energy.", "The remaining notes are on the crystal's structure and ground state.", "Learned potentials relaxed some other structures of this formula and put them higher, and DFT didn't calculate them, so one may still be lower.", "At its size, the gap in r²SCAN is typically 20 to 40% too narrow, by our tests, and can be under half the real one."]}, "run_times": {"this_property": ["r²SCAN+SOC single point with band energies (20 atoms, 32 k-points, with a search for the band edges over many further k-points): 37 s on 16 vCPUs (AMD EPYC)."]}}